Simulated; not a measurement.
{"formula": "GaAlAs2", "space_group": "P-4m2", "property": "a dopant's or impurity's charge states, levels and formation energy", "of": {"defect": "Co on Al's site"}, "series": ["Guests on Al's site in GaAlAs2 (P-4m2)", "Co on Al's site in different crystals"], "results": {"r²SCAN": {"method": {"name": "r²SCAN supercell at one k-point, searched from several starting structures in PBEsol, corrected for its size, and set against HSE06's band edges, with the energies of the states that are stable or nearly so from a larger supercell of 96 atoms at four k-points", "program": "VASP 6.6.1 for the supercells and the alignment of the band edges, and our DFT code for the host's permittivities, gap in HSE06 and competing phases, with our own scripts for the search, the relaxations and the size correction", "known_error": "As it's run here, against 45 measured levels of 3d metals on a site (19 in Si or Ge), this method was 0.21 eV off on average, or 17% of the gap (101% at worst), and mostly too high, where guessing mid-gap is 24% off. Any that it didn't find in the gap (8) count as at its edge. That missed our pass mark, since it often mistook the change from one guest to another. As it's run here, 30 levels of 3d metals were 0.19 eV from measured ones on average, or 22% of their mean depth, and mostly too high. Any that it didn't find in the gap (1) count as at its edge. The tests of the method as it's run here weren't blind: the calculation, and our rules for which values count, were refined after results on those cases had been seen, though nothing was fitted to them. With earlier builds and no larger supercell, a blind test passed our mark on 28 levels of Ti to Cu, nearly all in tetrahedral semiconductors, whose depths were 0.18 eV from measured ones on average (21% of the mean depth), though both in gaps of over 3.5 eV were 0.8 eV too high. Formation energies were checked only for 8 interstitial 3d metals in Si, and were 0.43 eV (16%) from measured ones on average, and mostly too low.", "formation_energies": "They are VASP's, all lowered by 0.01 eV, which is our DFT code's difference from it on single points at a charge of −1, each with its own elements. That is because VASP's PAW files here are lighter."}, "values": {"host_band_gap_in_HSE06_eV": 1.85, "stable_charges": [2, 0, -1], "further_charges_may_be_stable": true, "transition_levels": [{"charges": "+2/0", "above_valence_band_eV": 0.0, "below_conduction_band_eV": 1.85}, {"charges": "0/-1", "above_valence_band_eV": 0.26, "below_conduction_band_eV": 1.58}], "formation_energy_with_fermi_level_at_valence_band_top_eV": {"+2": 1.65, "0": 1.65, "-1": 1.91, "-2": 3.85}, "formation_energy_with_fermi_level_in_mid_gap_eV": 0.99, "growth_for_these_energies": {"favours_the_defect": "most", "chemical_potentials_from_elements_at_0_K_eV": {"Co": -0.19, "Al": -0.92}, "in_equilibrium_with": ["solid CoAs₂ from the Materials Project", "solid CoAl from the Materials Project", "solid AlAs from the Materials Project"]}, "unpaired_electrons": {"+2": 0, "0": null, "-1": 3}}, "bader_charges": {"method": "Bader's partition of r²SCAN's density in our DFT code, on VASP's structures and spins, in units of e. They are usually much smaller than formal charges.", "by_the_cell's_charge": {"+2": {"guest": 0.29, "atom_that_it_replaces": 2.11, "nearest_neighbours": [{"element": "As", "count": 4, "mean_charge": -0.82, "in_the_perfect_crystal": -1.45}]}, "0": {"guest": 0.5, "atom_that_it_replaces": 2.11, "nearest_neighbours": [{"element": "As", "count": 4, "mean_charge": -1.04, "in_the_perfect_crystal": -1.45}]}, "−1": {"guest": 0.55, "atom_that_it_replaces": 2.11, "nearest_neighbours": [{"element": "As", "count": 4, "mean_charge": -1.12, "in_the_perfect_crystal": -1.45}]}}}, "second_code": {"method": "Our DFT code repeated the stable states in r²SCAN as single points on VASP's structures and spins, with its own PAW files and its own energies of the elements. It then searched each for a lower electronic state, with the spin free and the atoms held. The structures, the band edges, any change in a larger supercell and any hydrogen-like estimate are taken from the first calculation, so those aren't checked.", "levels_above_valence_band": {"(+2/0)": {"VASP_eV": 0.0, "dft_eV": -0.02, "difference_as_percent_of_the_gap": -1.2}, "(0/−1)": {"VASP_eV": 0.26, "dft_eV": 0.25, "difference_as_percent_of_the_gap": -0.6}}, "formation_energy_from_the_elements_in_mid_gap": {"VASP_eV": 1.72, "dft_eV": 1.72, "difference_as_percent": -0.5}, "search_by_charge": {"+2": "It found no state more than 0.05 eV lower.", "0": "It found no state more than 0.05 eV lower.", "−1": "It found no state more than 0.05 eV lower."}}}, "HSE06": {"method": {"name": "HSE06 supercell at one k-point, with the atoms relaxed from where r²SCAN left them after a search in PBEsol, and corrected for its size, with r²SCAN's changes of energy in a larger supercell of 96 atoms at four k-points", "program": "Our DFT code, after the semilocal runs in VASP 6.6.1, with our own scripts for the search, the relaxations and the size correction", "known_error": "As it's run here, against 45 measured levels of 3d metals on a site (19 in Si or Ge), this method was 0.18 eV off on average, or 16% of the gap (101% at worst), where guessing mid-gap is 24% off. Any that it didn't find in the gap (7) count as at its edge. That missed our pass mark, since it often mistook the change from one guest to another. As it's run here, 30 levels of 3d metals were 0.18 eV from measured ones on average, or 21% of their mean depth. Any that it didn't find in the gap (5) count as at its edge. The tests of the method as it's run here weren't blind: the calculation, and our rules for which values count, were refined after results on those cases had been seen, though nothing was fitted to them."}, "values": {"host_band_gap_eV": 1.85, "stable_charges": [0, -1], "transition_levels": [{"charges": "0/-1", "above_valence_band_eV": 0.24, "below_conduction_band_eV": 1.6, "doubt": "Its hole may be widely spread, which in so small a cell makes it too deep"}]}}, "DD-RSH-CAM": {"method": {"name": "DD-RSH-CAM supercell at one k-point, with the atoms relaxed from where r²SCAN left them after a search in PBEsol, and corrected for its size, with r²SCAN's changes of energy in a larger supercell of 96 atoms at four k-points", "program": "Our DFT code, after the semilocal runs in VASP 6.6.1, with our own scripts for the search, the relaxations and the size correction", "known_error": "As it's run here, against 42 measured levels of 3d metals on a site (19 in Si or Ge), this method was 0.23 eV off on average, or 19% of the gap (89% at worst), where guessing mid-gap is 24% off. Any that it didn't find in the gap (7) count as at its edge. That missed our pass mark, since it often mistook the change from one guest to another. It gave no value for 3 more. As it's run here, 27 levels of 3d metals were 0.44 eV from measured ones on average, or 51% of their mean depth. We count that as a miss. Any that it didn't find in the gap (7) count as at its edge. It gave no value for 3 more, which may be the harder ones. The tests of the method as it's run here weren't blind: the calculation, and our rules for which values count, were refined after results on those cases had been seen, though nothing was fitted to them."}, "values": {"host_band_gap_eV": 2.01, "stable_charges": [0, -1], "transition_levels": [{"charges": "0/-1", "above_valence_band_eV": 0.26, "below_conduction_band_eV": 1.75, "doubt": "Its hole may be widely spread, which in so small a cell makes it too deep"}]}}}, "agreement": "The functionals r²SCAN, HSE06 and DD-RSH-CAM agree that this defect can turn negative (an acceptor level), but not on whether it can also turn positive (a donor level): in r²SCAN it is stable at a charge of +2, 0 and −1; in HSE06 and DD-RSH-CAM at 0 and −1. A level counts here however deep it is, and needn't dope the crystal. Further charges may be stable in r²SCAN. The one level that can be compared is (0/−1): r²SCAN, HSE06 and DD-RSH-CAM put it 14%, 13% and 13% of the way up their gaps, and differ by 1% of the gap. These results aren't independent: the hybrids start from r²SCAN's structures and spins, or from each other's, and try no other charge, and r²SCAN takes HSE06's band edges.", "formation_energy_from_the_elements_in_mid_gap": {"about": "The guest comes from its element at 0 K, and any atom that it replaces returns to its own, so no compound limits their chemical potentials. The Fermi level is in the middle of HSE06's gap, and each method has its own lowest charge there. The elements have r²SCAN's structures and magnetic orders in each method, but for weak moments and moves worth under 0.05 eV, and any change that r²SCAN found in a larger supercell is added in each. Unless it's noted otherwise, the r²SCAN and rev-vdW-DF2 values are VASP's, shifted by our DFT code's difference from it on single points in r²SCAN. The HSE06 value comes from the same code and supercells as its levels, with no dispersion forces. The rev-vdW-DF2 value comes from single points in VASP on r²SCAN's structures and spins, at each charge within 0.5 eV of the lowest in r²SCAN. HSE06's and rev-vdW-DF2's formation energies haven't been checked against measurements. HSE06's value rests on elemental Co, and a hybrid is poorly suited to a magnetic metal.", "r²SCAN": {"program": "VASP, shifted towards our DFT code", "charge": -1, "energy_eV": 1.72}, "HSE06": {"program": "our DFT code", "charge": -1, "energy_eV": 0.98, "by_charge_with_fermi_level_at_valence_band_top_eV": {"0": 1.66, "−1": 1.9}}, "rev-vdW-DF2": {"program": "VASP, shifted towards our DFT code", "charge": -1, "energy_eV": 2.0}, "agreement": {"on_the_sign": "they agree", "spread_eV": 1.02, "spread_as_percent_of_the_mean_size": 65}}, "explaining_quantities": {"about": "These are for the first supercell, and the charges that came out stable, except those whose energy is only an estimate. Each functional relaxes from the last one's structure, and stops once it's predicted to gain under 8 meV more (16 in r²SCAN, after its first step), so distances may be a few hundredths of an Å off its own minimum, or still the last one's. One k-point can split bonds that should be equal, by as much as 6% for a soft centre in a narrow gap, and so a splitting of that size doesn't show a real distortion. A guest's move off its site may be false too. Orbitals are Kohn–Sham ones at the supercell's one k-point, which misses the band edges, and count from that functional's own valence-band top with no correction for the cell's charge, so they aren't transition levels. The nearest atoms needn't all be bonded.", "host_band_edges_on_r²SCAN's_structure_with_the_mean_potentials_aligned": {"r²SCAN": {"valence_band_top_eV": 0.0, "conduction_band_bottom_eV": 1.45}, "HSE06": {"valence_band_top_eV": -0.2, "conduction_band_bottom_eV": 1.65}}, "host_static_permittivity_in_r²SCAN_principal_values": [11.8, 11.8, 11.8], "r²SCAN": {"moments_and_shares": "within VASP's atomic spheres", "nearest_atoms_of_the_replaced_atom_Å": {"As": [2.45, 2.45, 2.46, 2.45]}, "by_charge": {"+2": {"nearest_atoms_Å": {"As": [2.27, 2.27, 2.29, 2.3]}, "guest_off_its_site_Å": 0.07, "largest_move_of_a_host_atom_Å": 0.23, "the_cell's_moment_μB": 0, "highest_filled_orbital": {"eV": -0.41, "percent_on_the_guest": 14}, "lowest_empty_orbital": {"eV": 0.28, "percent_on_the_guest": 54}}, "0": {"is_settled": false, "nearest_atoms_Å": {"As": [2.35, 2.35, 2.35, 2.36]}, "guest_off_its_site_Å": 0.01, "largest_move_of_a_host_atom_Å": 0.12, "the_cell's_moment_μB": 2, "moment_on_the_guest_μB": 1.97, "highest_filled_orbital": {"eV": -0.01, "percent_on_the_guest": 22}, "lowest_empty_orbital": {"eV": 0.31, "percent_on_the_guest": 19}}, "-1": {"nearest_atoms_Å": {"As": [2.37, 2.38, 2.38, 2.38]}, "guest_off_its_site_Å": 0.01, "largest_move_of_a_host_atom_Å": 0.09, "the_cell's_moment_μB": 3, "moment_on_the_guest_μB": 2.21, "highest_filled_orbital": {"eV": 0.23, "percent_on_the_guest": 16}, "lowest_empty_orbital": {"eV": 1.59, "percent_on_the_guest": 75}}}}, "HSE06": {"moments_and_shares": "Hirshfeld's and Voronoi's, in our DFT code", "nearest_atoms_of_the_replaced_atom_Å": {"As": [2.45, 2.45, 2.46, 2.45]}, "by_charge": {"0": {"nearest_atoms_Å": {"As": [2.4, 2.4, 2.41, 2.41]}, "guest_off_its_site_Å": 0.01, "largest_move_of_a_host_atom_Å": 0.06, "the_cell's_moment_μB": 2, "moment_on_the_guest_μB": 2.4, "highest_filled_orbital": {"eV": -0.19, "percent_on_the_guest": 7}, "lowest_empty_orbital": {"eV": 0.4, "percent_on_the_guest": 7}}, "-1": {"nearest_atoms_Å": {"As": [2.42, 2.42, 2.42, 2.42]}, "guest_off_its_site_Å": 0.01, "largest_move_of_a_host_atom_Å": 0.04, "the_cell's_moment_μB": 3, "moment_on_the_guest_μB": 2.51, "highest_filled_orbital": {"eV": 0.08, "percent_on_the_guest": 5}, "lowest_empty_orbital": {"eV": 2.41, "percent_on_the_guest": 32}}}}, "DD-RSH-CAM": {"moments_and_shares": "Hirshfeld's and Voronoi's, in our DFT code", "nearest_atoms_of_the_replaced_atom_Å": {"As": [2.45, 2.45, 2.45, 2.45]}, "by_charge": {"0": {"nearest_atoms_Å": {"As": [2.46, 2.46, 2.49, 2.49]}, "guest_off_its_site_Å": 0.0, "largest_move_of_a_host_atom_Å": 0.05, "the_cell's_moment_μB": 2, "moment_on_the_guest_μB": 2.76, "highest_filled_orbital": {"eV": -0.17, "percent_on_the_guest": 2}, "lowest_empty_orbital": {"eV": 0.47, "percent_on_the_guest": 4}}, "-1": {"nearest_atoms_Å": {"As": [2.47, 2.47, 2.47, 2.47]}, "guest_off_its_site_Å": 0.01, "largest_move_of_a_host_atom_Å": 0.04, "the_cell's_moment_μB": 3, "moment_on_the_guest_μB": 2.79, "highest_filled_orbital": {"eV": 0.03, "percent_on_the_guest": 3}, "lowest_empty_orbital": {"eV": 2.61, "percent_on_the_guest": 2}}}}}, "structure": {"host": {"relaxed_in": "r²SCAN", "relaxed_by": "our DFT code", "cell": {"a": 4.014, "c": 5.669}, "sites": [["Ga", "1a", 0, 0, 0], ["Al", "1c", 0.5, 0.5, 0.5], ["As", "2g", 0, 0.5, 0.2507]], "starting_structure": "an ordered model of a disordered alloy, made by putting other elements into a structure from the Materials Project or the Crystallography Open Database and relaxing it with the learned potential PET-OMat"}, "defect_in_r²SCAN": {"supercell_vectors_Å": [[-4.014, -8.028, -5.669], [4.014, -8.028, 5.669], [-8.028, 4.014, 5.669]], "the_16_nearest_atoms_from_the_guest_by_charge_Å": {"+2": [["As", 1.8, 0.01, -1.37], ["As", -1.82, 0.01, -1.35], ["As", -0.03, 1.92, 1.25], ["As", -0.02, -1.93, 1.24], ["Ga", 2.0, 1.95, 2.73], ["Ga", 2.0, -1.99, 2.73], ["Ga", -2.03, -1.98, 2.74], ["Ga", -2.04, 1.98, 2.75], ["Al", 3.96, -0.02, -0.04], ["Al", -3.98, 0.01, -0.01], ["Ga", 1.94, -2.02, -2.89], ["Ga", -1.97, -2.03, -2.89], ["Ga", -1.96, 2.04, -2.89], ["Ga", 1.96, 2.03, -2.89], ["Al", 0.01, 4.04, -0.1], ["Al", -0.02, -4.05, -0.12]], "0, not settled": [["As", 1.92, 0.0, -1.35], ["As", -1.92, 0.0, -1.36], ["As", -0.01, 1.91, 1.37], ["As", 0.0, -1.91, 1.37], ["Al", 0.01, 3.98, -0.03], ["Ga", 2.0, 1.99, 2.8], ["Al", 0.0, -3.98, -0.03], ["Ga", -2.0, 1.99, 2.81], ["Ga", 1.99, -2.0, 2.81], ["Al", -3.99, 0.0, -0.03], ["Ga", -1.99, -2.01, 2.81], ["Ga", 2.01, 1.97, -2.83], ["Al", 4.0, -0.01, -0.03], ["Ga", -2.0, -1.98, -2.84], ["Ga", -2.0, 1.98, -2.84], ["Ga", 2.01, -1.98, -2.83]], "-1": [["As", 0.0, 1.95, 1.35], ["As", -1.94, 0.0, -1.37], ["As", 1.94, 0.0, -1.37], ["As", 0.0, -1.95, 1.36], ["Ga", -1.97, 2.01, 2.8], ["Ga", 1.97, 2.02, 2.8], ["Ga", -1.98, -2.01, 2.8], ["Ga", 1.97, -2.02, 2.81], ["Ga", -2.01, 1.97, -2.82], ["Ga", 2.01, 1.97, -2.82], ["Al", -3.99, 0.0, -0.03], ["Ga", -2.01, -1.98, -2.82], ["Ga", 2.01, -1.98, -2.82], ["Al", 3.99, 0.0, -0.03], ["Al", 0.0, 4.0, 0.0], ["Al", 0.0, -4.0, 0.01]]}}}, "notes": {"on all the methods": ["Charges from +2 to −4 were calculated, in a supercell of 48 atoms whose images lie 10.6 Å apart. There, at one mean-value k-point, away from Γ, VASP relaxed 57 defect structures with PBEsol, and then, with r²SCAN, the best at each charge that the defect held. A relaxation stops, often at its first step in the second functional, once it is predicted to gain under 4 meV more in the first or 8 meV in the second (16 after its first step), and that gain is counted. One that runs out of steps may have up to 50 meV left. The size correction (after Kumagai and Oba) uses a static permittivity of 11.8. Of the structures in PBEsol, 20 began from random distortions, at charges of +2, +1, 0, −1 and −2. Where PBEsol left other forms near the best there, the lowest few were relaxed in r²SCAN too. That stage found no clearly lower state that is counted.", "An electron that might trap itself beside it wasn't sought.", "Only the nearest neighbours are listed, so longer bonds may be left out.", "Every value leaves out spin–orbit coupling, which in r²SCAN narrows the host's gap by 0.10 eV (7%).", "The host was relaxed with its symmetry kept. On a coarser k-mesh that both codes took, VASP's gap with the supercell's PAW files differs from our DFT code's in HSE06 by −0.003 eV (−0.2%), and in DD-RSH-CAM by −0.003 eV (−0.2%).", "DD-RSH-CAM's share of exact exchange comes from the electronic permittivity in r²SCAN, and wasn't made self-consistent. Fitted to the screening in the random-phase approximation on r²SCAN's bands, its inverse range is 1.20 Å⁻¹.", "The search can still miss a lower structure. In 91 settled defects of a random sample, twelve further random starting structures at each charge that they held lowered the least energy at some Fermi level by over 0.1 eV in 11, in r²SCAN's first supercell. The median of those falls was 0.4 eV (17% of the gap), and the largest 1.9 eV. Counting unstable charges too, 27 of 424 states fell by over 0.1 eV. This record's values include no such further random structures.", "To scale any error here, 0.1 eV is 5.4% of this crystal's gap in HSE06. The tests and other runs of ours that the methods' notes cite mostly used earlier builds of the programs."], "on r²SCAN": ["Aligned by the mean electrostatic potential, HSE06's valence-band top lies 0.20 eV below r²SCAN's, and its conduction-band bottom 0.19 eV above r²SCAN's, whose gap is 1.45 eV with the supercell's settings. Unless it is said below, a deep level stays put while those edges move, so its depth changes by that edge's shift.", "With r²SCAN, VASP also relaxed the states that are stable or nearly so in a larger supercell, of 96 atoms whose images lie 13.9 Å apart, and corrected them likewise. That changed their energies by +0.11 eV at +2, +0.18 eV at +1, +0.10 eV at 0, +0.01 eV at −1 and 0.00 eV at −2. In that cell they and the perfect crystal were last relaxed with four k-points in place of one, which by itself changed their energies by up to 0.12 eV, except that a state with a trapped or a widely spread carrier kept one, and takes that change from a state without it. The results include those changes, while the structures and the relaxation that follows a capture are the first cell's. Any other charge takes the change of the nearest one that was repeated. Counting from the valence-band top, the first cell alone gave (+2/0) at 0.00 eV; (0/−1) at 0.35 eV.", "The level (+2/0) takes more than one electron at once, and there the charge +1 lies at most 0.00 eV higher (which is what a free hole adds to the charge of 0), so the size of any negative U isn't known. At a charge of 0 the hole has a wide orbital made of the band's own states, so that hole's energy is counted from the valence-band top, and moves with it from r²SCAN to HSE06.", "At a charge of 0, with two unpaired electrons and 87% of the atoms' spin on one Co, it has 4 As at 2.35 Å, where Al had 4 As at 2.45 Å. At a charge of −1, with three unpaired electrons and 87% of the atoms' spin on one Co, it has 4 As at 2.38 Å, where Al had 4 As at 2.45 Å. At a charge of +2, it has 4 As at 2.27 to 2.30 Å, where Al had 4 As at 2.45 Å.", "These energies put the crystal 4 meV per atom above its competing phases of other formulas, which is within the functional's error, so it is taken as level with them, which narrows the chemical potentials' range or fixes them.", "The following capture's numbers are only for information, and aren't settled, since a carrier has a wide orbital, which so small a cell confines. At a charge of 0 the defect can capture an electron from the conduction-band bottom, which frees 1.58 eV. The atoms then move, by 1.0 amu^½ Å in mass-weighted distance, and give 0.12 eV to phonons, so the emission peaks at 1.46 eV. Of that relaxation, 0.03 eV is the correction for the cell's size, mostly for the ions' polarisation beyond it. The motion and its forces are only those within the cell. By the forces that set off that motion, the phonons' mean energy is 31 meV, and so the Huang–Rhys factor is 4.0. That makes the band 0.15 eV wide at half its height in the cold, and 0.20 eV at 300 K. The two states' parabolas cross 4.3 eV up, which is the classical barrier to capture without light. Any error in HSE06's gap passes into these energies.", "Where Co has a partly filled d or f shell, its levels are less sure, since r²SCAN misplaces such a shell. The spin isn't settled, since in the first supercell, with four unpaired electrons the charge of 0 lies only about 0.12 eV higher than with two. That near the valence-band top, and at so high a charge, (+2/0) may not lie in the gap at all, given the error of the correction for the cell's size.", "These further numbers aren't settled. A state at a charge of +1 isn't counted, since a carrier is too loosely held for this method to be trusted on its energy. If it is counted, then by r²SCAN's own states, at +2, +1, 0, −1, −2, −3 and −4, (+1/0) lies 0.03 eV above the valence-band top. A carrier in a wide orbital is counted from its band edge there, and moves with it from r²SCAN to HSE06. The energy of so spread a hole depends on the cell. At its one k-point, the perfect crystal's highest filled level lies 0.13 eV below the valence-band top.", "The charge +1 came out stable among r²SCAN's own states, so the level that skips it may be false.", "With the Fermi level at the valence-band top, the formation energy is 6.80 eV at a charge of −3 and 10.02 eV at −4. By these runs those charges are never stable, and in a larger cell the defect may not keep them.", "The chemical potentials rest on energies at 0 K in r²SCAN, by our DFT code, of the elements, the host and any competing phases, each relaxed within its symmetry and searched for lower magnetic states in small cells. Those phases were picked from lists of known and predicted crystals by earlier calculations and learned potentials' estimates, so one may have been missed. Unmeasured cells that seem to be only the host with a little of the guest weren't counted."], "on HSE06": ["Our DFT code then relaxed the perfect cell and eight of the defect's structures in HSE06, on the same lattice. The perfect cell's atoms hardly moved. The valence-band top and the gap of 1.85 eV are HSE06's by our DFT code for the crystal's own cell, whose atoms were relaxed likewise, but on a k-mesh and with its symmetry kept. That hardly changed the gap.", "A carrier is widely spread in the hybrid. In so small a cell such a hole's exchange with itself and the size correction tend to make its level too deep, and it may really be shallow.", "At each structure's end our DFT code searched for a lower electronic state, with the net spin free. The atoms were held in that search, so it can miss a state that is lower only once they have moved. At a charge of +2 it found a state 0.33 eV lower, with a net moment of 0.0 μB, which isn't counted, since a carrier is in a band or a wide orbital there, which gains too much by exchange with itself in so small a cell. At a charge of −4 it found a state 0.34 eV lower, with a net moment of 0.0 μB, which isn't counted, since a carrier is in a band or a wide orbital there, which gains too much by exchange with itself in so small a cell.", "With r²SCAN, VASP also relaxed the states that are stable or nearly so in a larger supercell, of 96 atoms whose images lie 13.9 Å apart, and corrected them likewise. That changed their energies by +0.11 eV at +2, +0.18 eV at +1, +0.10 eV at 0, +0.01 eV at −1 and 0.00 eV at −2. In that cell they and the perfect crystal were last relaxed with four k-points in place of one, which by itself changed their energies by up to 0.12 eV, except that a state with a trapped or a widely spread carrier kept one, and takes that change from a state without it. HSE06 wasn't run in that cell, and its energies at those charges are given the same changes. Any other charge takes the change of the nearest one that was repeated.", "As the Fermi level rises through the gap, the defect's charge goes from 0 to −1. (0/−1) lies 0.24 eV above the valence-band top and 1.60 eV below the conduction-band bottom. No positive state was found to be stable in the gap.", "Counting from the valence-band top, the study from r²SCAN's energies, in the same gap, has (+2/0) at 0.00 eV; (0/−1) at 0.26 eV.", "At a charge of 0, with two unpaired electrons and 81% of the atoms' spin on one Co, it has 4 As at 2.41 Å, where Al had 4 As at 2.45 Å. At a charge of −1, with three unpaired electrons and 84% of the atoms' spin on one Co, it has 4 As at 2.42 Å, where Al had 4 As at 2.45 Å.", "In HSE06 some of the charge is in a band at a charge of −3, so that state is left out.", "The defect's own relaxation in HSE06 gained 0.00 eV at +2, 0.09 eV at 0, 0.05 eV at −1, 0.05 eV at −2 and 0.01 eV at −4. At a charge of 0 a carrier has a wide orbital, which in so small a cell gains up to 0.12 eV too much by exchange with itself, so it may be bound that much less.", "The following capture's numbers are only for information, and aren't settled, since a carrier has a wide orbital, which so small a cell confines. At a charge of 0 the defect can capture an electron from the conduction-band bottom, which frees 1.60 eV. The atoms then move, by 1.0 amu^½ Å in mass-weighted distance, and give 0.10 eV to phonons, so the emission peaks at 1.50 eV. Of that relaxation, 0.03 eV is the correction for the cell's size, mostly for the ions' polarisation beyond it. The motion and its forces are only those within the cell. They relax too little within the cell for the phonons' energy to be told from noise, but by a classical estimate the band is 0.17 eV wide at half its height at 300 K. As it came, that energy is 34 meV, for a Huang–Rhys factor of 2.9, which is only for information. The two states' parabolas cross 5.8 eV up, which is the classical barrier to capture without light. Any error in HSE06's gap passes into these energies.", "Where Co has a partly filled d or f shell, its levels are less sure, since its starting structures and spins come from semilocal functionals, and a hybrid too can misplace such a shell.", "These further numbers aren't settled. A state at a charge of +1 isn't counted, since a carrier is held only weakly or loosely, and a distortion that wasn't calculated might trap it. If it is counted, then by HSE06's own states, at +2, +1, 0, −1, −2, −3 and −4, the uncounted state at a charge of +1 misses being stable by 0.22 eV. The energy of so spread a hole depends on the cell. At its one k-point, the perfect crystal's highest filled level lies 0.17 eV below the valence-band top, and the hole gains up to 0.12 eV by exchange with itself."], "on DD-RSH-CAM": ["Our DFT code then relaxed the perfect cell and eight of the defect's structures in DD-RSH-CAM, on the same lattice. The perfect cell's atoms moved by up to 0.01 Å, which gained 0.01 eV, and the defect's structures were given the same moves beforehand. The valence-band top and the gap of 2.01 eV are DD-RSH-CAM's by our DFT code for the crystal's own cell, whose atoms were relaxed likewise, but on a k-mesh and with its symmetry kept. That narrowed the gap by 0.01 eV. DD-RSH-CAM's share of exact exchange falls from 100% at short range to 10% at long range, which is the inverse of the crystal's electronic permittivity, and is half way between at 0.4 Å.", "A carrier is widely spread in the hybrid. In so small a cell such a hole's exchange with itself and the size correction tend to make its level too deep, and it may really be shallow.", "At each structure's end our DFT code searched for a lower electronic state, with the net spin free. The atoms were held in that search, so it can miss a state that is lower only once they have moved. At a charge of −2 it found a state 0.24 eV lower, with a net moment of 2.0 μB, which isn't counted, since a carrier is in a band or a wide orbital there, which gains too much by exchange with itself in so small a cell.", "With r²SCAN, VASP also relaxed the states that are stable or nearly so in a larger supercell, of 96 atoms whose images lie 13.9 Å apart, and corrected them likewise. That changed their energies by +0.11 eV at +2, +0.18 eV at +1, +0.10 eV at 0, +0.01 eV at −1 and 0.00 eV at −2. In that cell they and the perfect crystal were last relaxed with four k-points in place of one, which by itself changed their energies by up to 0.12 eV, except that a state with a trapped or a widely spread carrier kept one, and takes that change from a state without it. DD-RSH-CAM wasn't run in that cell, and its energies at those charges are given the same changes. Any other charge takes the change of the nearest one that was repeated.", "As the Fermi level rises through the gap, the defect's charge goes from 0 to −1. (0/−1) lies 0.26 eV above the valence-band top and 1.75 eV below the conduction-band bottom. No positive state was found to be stable in the gap.", "Counting from the valence-band top, the study from r²SCAN's energies, in HSE06's gap of 1.8 eV, has (+2/0) at 0.00 eV; (0/−1) at 0.26 eV. That puts (+2/0) 1.85 eV and (0/−1) 1.58 eV below HSE06's conduction-band bottom.", "At a charge of 0, with two unpaired electrons and 78% of the atoms' spin on one Co, it has 4 As at 2.46 to 2.49 Å, where Al had 4 As at 2.45 Å. At a charge of −1, with three unpaired electrons and 93% of the atoms' spin on one Co, it has 4 As at 2.47 Å, where Al had 4 As at 2.45 Å.", "In DD-RSH-CAM some of the charge is in a band at a charge of +2, −3 and −4, so those are left out.", "The defect's own relaxation in DD-RSH-CAM gained 0.33 eV at 0, 0.21 eV at −1 and 0.13 eV at −2. At a charge of 0 a carrier has a wide orbital, which in so small a cell gains up to 0.19 eV too much by exchange with itself, so it may be bound that much less.", "The following capture's numbers are only for information, and aren't settled, since a carrier has a wide orbital, which so small a cell confines. At a charge of 0 the defect can capture an electron from the conduction-band bottom, which frees 1.75 eV. The atoms then move, by 0.9 amu^½ Å in mass-weighted distance, and give 0.06 eV to phonons, so the emission peaks at 1.69 eV. Of that relaxation, 0.03 eV is the correction for the cell's size, mostly for the ions' polarisation beyond it. The motion and its forces are only those within the cell. They relax too little within the cell for the phonons' energy to be told from noise, but by a classical estimate the band is 0.14 eV wide at half its height at 300 K. As it came, that energy is 35 meV, for a Huang–Rhys factor of 1.9, which is only for information. The two states' parabolas cross 11.0 eV up, which is the classical barrier to capture without light. Any error in DD-RSH-CAM's gap passes into these energies.", "Where Co has a partly filled d or f shell, its levels are less sure, since its starting structures and spins come from semilocal functionals, and a hybrid too can misplace such a shell.", "These further numbers aren't settled. A state at a charge of +1 isn't counted, since a carrier is held only weakly or loosely, and a distortion that wasn't calculated might trap it. If it is counted, then by DD-RSH-CAM's own states, at +2, +1, 0, −1, −2, −3 and −4, the uncounted state at a charge of +1 misses being stable by 0.23 eV. The energy of so spread a hole depends on the cell. At its one k-point, the perfect crystal's highest filled level lies 0.17 eV below the valence-band top, and the hole gains up to 0.19 eV by exchange with itself."]}, "run_times": ["HSE06 single point, with a search for lower states, in our DFT code, 2 runs (48 atoms): 212 to 698 s each on 8 vCPUs (AMD EPYC, Intel Xeon).", "HSE06 relaxation, with a search for lower states, in our DFT code, 9 runs (48 atoms): 198 to 3,886 s each on 8 vCPUs (AMD EPYC, Intel Xeon).", "HSE06 band edges of the host in our DFT code, 2 runs (4 atoms): 8 to 16 s each on 16 vCPUs (Intel Xeon).", "HSE06 relaxation of the host's own cell in our DFT code (4 atoms): 9 s on 8 vCPUs (AMD EPYC).", "DD-RSH-CAM single point, with a search for lower states, in our DFT code, 2 runs (48 atoms): 738 to 2,214 s each on 8 vCPUs (Intel Xeon).", "DD-RSH-CAM relaxation, with a search for lower states, in our DFT code, 9 runs (48 atoms): 225 to 8,246 s each on 8 vCPUs (AMD EPYC, Intel Xeon).", "DD-RSH-CAM band edges of the host in our DFT code, 2 runs (4 atoms): 8 to 19 s each on 16 vCPUs (AMD EPYC, Intel Xeon).", "DD-RSH-CAM relaxation of the host's own cell in our DFT code (4 atoms): 11 s on 8 vCPUs (AMD EPYC).", "HSE06 single point of a reference in our DFT code, 2 runs (1 to 2 atoms): 7 to 239 s each on 8 vCPUs (AMD EPYC).", "r²SCAN single point, with a search for lower states, in our DFT code, 4 runs (48 atoms): 42 to 267 s each on 8 vCPUs (AMD EPYC, Intel Xeon).", "r²SCAN single point of a reference in our DFT code, 2 runs (1 to 2 atoms): 3 to 28 s each on 8 vCPUs (AMD EPYC)."]}